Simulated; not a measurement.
{"material": "amorphous HfAl₂O₅", "defect": "interstitial Li", "method": "These results are calculated by density functional theory, in the hybrid HSE06 unless a key names another functional. The film is modelled by 6 periodic cells, with no surface, which were chosen from 8 for a low energy and a wide gap. First the learned potential PET-MAD-S 1.6 quenched them from the melt at about 70 K/ps, with springs to keep hot anions from pairing. r²SCAN then aged each by keeping whichever of over 100 local disturbances lowered it, and r²SCAN+rVV10 relaxed it to zero stress. Plain r²SCAN then relaxed its atoms once more. Each site is a random hollow of a cell. The film only relaxes about the defect, and isn't melted or annealed with it, so an impurity that was there during growth may be bonded otherwise. The search can move the defect by a bond or more, and to another place at each charge. Our plane-wave PAW DFT code relaxed each charge at fixed volume and spin, first in r²SCAN (500 eV) from distorted starts and from the neighbouring charges' structures, and then in HSE06 (450 eV) from the best of those, at the k-point (¼, ¼, ¼), with Γ too for the band edges. Spin–orbit coupling and zero-point motion are left out. Charged cells have Kumagai and Oba's correction, and vertical levels that of Gake et al., both in our own code, with the film's dielectric constants from perturbation theory in r²SCAN, at Γ in one to three of its cells.", "known_error": "In our tests, mostly on vacancies, H and main-group guests in oxides and nitrides, a site's thermodynamic level in HSE06 moved by 0.05 eV in VASP at the same structures (root mean square), by 0.2 in a cell four times as large, and by 0.2 with 60% more starts, which moved a mean of six sites by 0.1. Most hardly moved, and a few by 1 eV or more. Those starts moved HSE06's vertical levels by 0.4 eV, and formation energies in both HSE06 and r²SCAN by 0.2, apart from two sites in Si₃N₄. Where we compared them, HSE06's gaps of such cells lay from about 1.5 eV under measured ones (SiO₂ and AlN) to about 1 over (Nb₂O₅), so whether a level near an edge is in a real film's gap isn't settled.", "check_against_measurements": "In HSE06, eleven vertical levels in amorphous oxides were 0.9 eV from measured absorption, photoemission and detrapping energies (root mean square), which misses our bar of 0.6, though an absorption also has the attraction that these leave out. The error in a change was 1.2 eV, against 2.1 for predicting none. HSE06's thermodynamic levels in two silicate glasses failed against redox potentials in melts: under 80% of pairs were in order, and changes were worse than predicting none. A melt compensates each charge and these cells don't, and the errors follow the defect's charge, by about 1 eV for each unit.", "definitions": "A level is the Fermi level at which two relaxed charges are equal in energy, whatever barrier lies between them. A vertical level keeps the atoms of its first charge, and has no attraction between electron and hole. Each method's edges are its own highest filled and lowest empty levels of the same cell with nothing added. They can be tail states, and they and the film's own traps can lie on the miscoordinated atoms that a fast quench leaves. U is the level at which a charge gains an electron less that at which it loses one. It is given only at sites where every carrier is on or beside the defect, and the spin on the Li changes in both steps with no bond between anions made or broken, so its mean needn't be the difference of the mean levels. A carrier counts as spread if under about half of it lies in a sphere of 15 atoms' volume. So small a cell can't hold a shallow, hydrogen-like state. A state with no unpaired electron is spin-restricted. Each method has its own state of each charge, which is the lowest that it found, except that one with a spread carrier has to be 0.7 eV lower to count, and one with a carrier trapped elsewhere 0.5 eV. Charges that weren't tried can be lower, as the film itself can trap further carriers. A bond is any contact within 0.45 Å of the covalent radii's sum that no third atom bridges at over 80°. Formation energies have the Fermi level at the method's own valence edge, and exchange atoms with bcc Li. They leave out what the glass itself gained, where undoing the defect shows a gain. If the Li held all the change, its formal valence would be the charge. An atom's spin or share is that in its Voronoi cell.", "charges_tried": ["+1", "0"], "site": "2 of 6", "place_angstrom": [7.3, 10.03, 2.96], "the_host_cells_atoms_by_number_of_bonds_in_r2scan": {"Al": {"4": 13, "5": 8, "6": 7}, "Hf": {"6": 6, "7": 7, "8": 1}, "O": {"2": 2, "3": 49, "4": 19}}, "structure_before_relaxing_made_from_the_r2scan_host": {"lattice_angstrom": [[10.732, -0.236, -0.228], [-0.23, 10.615, 0.02], [-0.227, 0.023, 10.949]], "positions_angstrom": {"Al1": [4.7, 9.43, 9.65], "Al2": [2.92, 1.14, 8.83], "Al3": [5.49, 3.4, 0.52], "Al4": [5.31, 6.59, 3.25], "Al5": [2.24, 4.52, 8.93], "Al6": [5.73, 9.26, 7.14], "Al7": [6.22, 8.2, 0.74], "Al8": [2.58, 7.55, 4.81], "Al9": [5.25, 9.54, 4.17], "Al10": [9.05, 7.23, 0.06], "Al11": [7.95, 2.32, 3.15], "Al12": [4.5, 2.11, 3.25], "Al13": [7.86, 7.38, 3.32], "Al14": [5.04, 6.18, 6.59], "Al15": [5.91, 1.43, 9.15], "Al16": [9.43, 2.27, 7.7], "Al17": [-0.6, 1.37, 5.15], "Al18": [4.65, 0.27, 1.13], "Al19": [2.67, 4.89, 3.55], "Al20": [5.08, 3.78, 8.22], "Al21": [10.55, 3.86, 3.59], "Al22": [0.62, 2.43, 10.45], "Al23": [8.09, 4.91, 1.52], "Al24": [1.06, 1.83, 2.57], "Al25": [8.66, 4.99, 9.36], "Al26": [5.43, 4.01, 4.84], "Al27": [6.66, 6.83, 8.88], "Al28": [0.74, 5.28, 6.14], "Hf29": [8.53, -0.19, 9.1], "Hf30": [0.55, 10.45, 7.16], "Hf31": [2.9, 3.01, 6.3], "Hf32": [6.69, 1.67, 5.87], "Hf33": [3.79, 6.57, 0.07], "Hf34": [2.6, 7.97, 8.03], "Hf35": [10.46, 7.96, 4.89], "Hf36": [9.47, 9.7, 1.72], "Hf37": [1.23, 9.52, 10.48], "Hf38": [2.37, 10.08, 3.18], "Hf39": [0.43, 5.35, 0.76], "Hf40": [8.85, 2.06, 0.38], "Hf41": [9.8, 7.6, 8.19], "Hf42": [8.47, 5.2, 6.17], "O43": [7.37, 1.32, 10.04], "O44": [5.61, 3.12, 9.79], "O45": [8.56, 1.0, 2.12], "O46": [9.34, 3.96, -0.15], "O47": [6.26, 10.12, 8.63], "O48": [1.96, 6.53, 0.77], "O49": [9.52, 6.05, 1.44], "O50": [4.96, 7.33, 1.59], "O51": [9.13, 8.64, 3.42], "O52": [10.24, 9.81, 8.72], "O53": [1.07, 6.51, 4.94], "O54": [5.51, 7.72, 10.0], "O55": [2.69, 1.59, 3.19], "O56": [4.2, 3.96, 3.42], "O57": [10.38, 6.22, 6.79], "O58": [1.9, 4.11, 4.96], "O59": [4.45, 4.78, 0.48], "O60": [4.18, 9.16, 7.9], "O61": [0.35, -0.11, 5.1], "O62": [10.02, 4.21, 5.24], "O63": [8.95, 3.92, 7.9], "O64": [4.89, 0.15, 2.99], "O65": [1.16, 4.1, 10.24], "O66": [5.64, 5.45, 8.22], "O67": [8.44, 1.53, 4.71], "O68": [5.61, 9.82, 0.44], "O69": [3.46, 6.46, 3.61], "O70": [-0.24, 8.7, 0.62], "O71": [7.01, 5.95, 2.56], "O72": [1.09, 4.65, 2.64], "O73": [3.33, 3.12, 8.55], "O74": [2.4, 1.25, 7.08], "O75": [1.44, 8.68, 6.45], "O76": [8.18, 8.29, 9.41], "O77": [8.15, 6.2, 7.97], "O78": [7.16, 3.35, 1.19], "O79": [6.3, 2.51, 3.73], "O80": [7.91, 8.2, 1.21], "O81": [7.03, 3.76, 5.82], "O82": [9.57, 8.8, 6.56], "O83": [0.73, 0.12, 2.37], "O84": [0.29, 2.5, 1.15], "O85": [4.73, 2.02, 1.36], "O86": [9.45, 0.06, -0.01], "O87": [5.92, 10.25, 5.67], "O88": [3.42, 6.95, 6.39], "O89": [2.99, 6.09, 9.05], "O90": [5.65, 2.14, 7.56], "O91": [9.93, 6.18, 9.88], "O92": [-0.16, 1.77, 6.82], "O93": [1.49, 4.33, 7.38], "O94": [4.53, 2.18, 5.2], "O95": [6.24, 8.18, 3.67], "O96": [9.89, 1.83, 9.33], "O97": [4.4, 0.63, 9.7], "O98": [8.98, 3.76, 2.75], "O99": [2.82, 10.04, 1.22], "O100": [1.99, 10.06, 8.61], "O101": [8.11, 1.12, 7.39], "O102": [6.15, 7.59, 7.14], "O103": [7.46, 5.95, 10.43], "O104": [1.76, 1.18, 10.21], "O105": [3.13, 8.56, 10.18], "O106": [1.31, 8.53, 3.74], "O107": [0.9, 7.92, 9.18], "O108": [0.13, 2.37, 3.92], "O109": [3.63, 9.02, 4.52], "O110": [5.69, 5.81, 4.9], "O111": [8.69, 6.62, 4.74], "O112": [4.43, 4.34, 6.48], "Li113": [7.3, 10.03, 2.96]}}, "gap_in_hse06_ev": 5.89, "gap_in_r2scan_ev": 4.81, "levels": [{"charges": "+1/0", "above_valence_edge_in_hse06_ev": 5.42, "below_conduction_edge_in_hse06_ev": 0.47, "above_valence_edge_in_r2scan_ev": 4.53, "notes_on_hse06": ["Here a carrier lies mainly on the film's atoms beyond the defect's first neighbours at charge 0, in a trap that the film has anyway or that the defect made."]}], "states_in_hse06": [{"charge": "+1", "unpaired_electrons": 0, "lowest_of_the_charges_tried_at_fermi_levels": "below 5.42 eV", "formation_energy_in_r2scan_ev": -4.44, "correction_included_in_hse06_ev": 0.17, "bonds_of_the_added_Li": "O at 1.90, O at 1.95, O at 1.98, O at 2.33 Å", "other_minima": [{"uncorrected_energy_over_this_in_hse06_ev": 0.31, "unpaired_electrons": 0}], "unpaired_electrons_tried_in_either_method": [0], "starts": {"HSE06": 2, "r²SCAN": 9}, "largest_force_ev_per_angstrom": 0.03, "relaxed_positions_of_atoms_that_moved_over_0.15_angstrom": {"Al13": [7.96, 7.29, 3.12], "O52": [10.16, 9.8, 8.58], "O61": [0.17, -0.15, 5.23], "O75": [1.2, 8.68, 6.66], "O82": [9.2, 8.59, 6.48], "O106": [1.37, 8.61, 3.88], "Li113": [7.57, 8.01, 5.69]}}, {"charge": "0", "unpaired_electrons": 1, "carriers": "some trapped elsewhere in the film", "lowest_of_the_charges_tried_at_fermi_levels": "above 5.42 eV", "formation_energy_in_r2scan_ev": 0.09, "bonds_of_the_added_Li": "O at 1.85, O at 1.94, O at 2.03, O at 2.19 Å", "atoms_with_most_spin": [{"atom": "Hf38", "spin": 0.39, "from_the_added_atom_angstrom": 5.9, "bonds": "O at 1.95, O at 2.11, O at 2.13, O at 2.19, O at 2.19, O at 2.35 Å"}], "other_minima": [{"uncorrected_energy_over_this_in_hse06_ev": 0.22, "unpaired_electrons": 1}], "unpaired_electrons_tried_in_either_method": [1], "starts": {"HSE06": 3, "r²SCAN": 23}, "largest_force_ev_per_angstrom": 0.034, "relaxed_positions_of_atoms_that_moved_over_0.15_angstrom": {"Al2": [2.92, 1.19, 8.98], "Al13": [7.98, 7.23, 3.06], "Hf30": [0.65, 10.62, 7.13], "Hf34": [2.48, 7.99, 8.14], "Hf37": [1.32, 9.52, 10.65], "Hf38": [2.46, 10.13, 3.39], "O51": [9.23, 8.48, 3.32], "O52": [10.05, 9.84, 8.33], "O55": [2.75, 1.68, 3.01], "O61": [-0.11, -0.24, 5.33], "O74": [2.43, 1.33, 7.27], "O75": [1.0, 8.61, 6.81], "O82": [8.98, 8.35, 6.44], "O95": [6.39, 8.14, 3.69], "O100": [1.93, 10.1, 8.75], "O106": [1.36, 8.67, 4.06], "O107": [0.85, 8.0, 9.36], "O109": [3.76, 8.87, 4.46], "O111": [8.57, 6.49, 4.65], "Li113": [7.4, 7.85, 5.61]}}]}